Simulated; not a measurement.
{"formula": "V4GaAl", "space_group": "Cmmm", "property": "magnetic ordering temperature, exchange couplings and magnons", "method": {"name": "r²SCAN linear response, with a classical Monte Carlo", "program": "The DFT code and UppASD 6.0.2"}, "notes": ["The spins are turned slightly, with all the electrons free to relax, and the energy is mapped on E = −Σ J e·e over pairs of unit vectors, so a positive J favours parallel spins.", "The model leaves out anisotropy, which can hold a collinear order against a small gain.", "The Curie–Weiss temperature is much rougher than an ordering temperature, and can have the wrong sign where couplings compete.", "A coupling's neighbours are the number of such pairs that an atom of its first site has, on average.", "An element's sites are numbered as they come in the structure."], "caution": "Some of these results are doubtful; see the notes after them.", "values": {"neel_temperature_K": null, "mean_field_temperature_K": null, "curie_weiss_temperature_K": -391, "model_keeps_the_order": false, "magnon_bandwidth_meV": null, "mean_spins_with_what_they_induce_μB": {"V1": 0.99, "V2": 1.06}, "chief_couplings": [{"pair": "V2–V2", "distance_Å": 2.52, "neighbours": 2, "spins": "opposed", "J_meV": -24.5}, {"pair": "V2–V2", "distance_Å": 3.09, "neighbours": 1, "spins": "opposed", "J_meV": -12.1}, {"pair": "V2–V2", "distance_Å": 5.4, "neighbours": 2, "spins": "opposed", "J_meV": -6.5}, {"pair": "V2–V2", "distance_Å": 5.4, "neighbours": 2, "spins": "parallel", "J_meV": -3.6}, {"pair": "V1–V2", "distance_Å": 2.53, "neighbours": 2, "spins": "half opposed", "J_meV": -23.1}, {"pair": "V1–V2", "distance_Å": 3.13, "neighbours": 2, "spins": "parallel", "J_meV": 4.7}, {"pair": "V1–V2", "distance_Å": 3.13, "neighbours": 2, "spins": "opposed", "J_meV": -2.6}, {"pair": "V1–V2", "distance_Å": 4.39, "neighbours": 2, "spins": "opposed", "J_meV": 4.7}, {"pair": "V1–V2", "distance_Å": 4.39, "neighbours": 2, "spins": "parallel", "J_meV": 1.6}, {"pair": "V1–V1", "distance_Å": 2.53, "neighbours": 2, "spins": "opposed", "J_meV": -6.9}, {"pair": "V1–V1", "distance_Å": 3.05, "neighbours": 1, "spins": "opposed", "J_meV": -14.1}]}, "structure": {"cell": {"a": 4.421, "b": 8.585, "c": 4.437}, "sites": [["V", "4i", 0, 0.3222, 0], ["V", "4j", 0, 0.1798, 0.5], ["Ga", "2a", 0, 0, 0], ["Al", "2c", 0.5, 0, 0.5]], "relaxed_in": "r²SCAN", "starting_structure": "a calculated one from the Alexandria database"}, "ground_state": {"method": "r²SCAN", "program": "dft", "energy_above_hull_meV_per_atom": null, "magnetic_order": "antiferromagnetic", "kind_of_order_is_decided_in_this_method": null}, "notes_on_the_results": {"notes": ["The state that began with all its spins parallel has lost its moments, and lies 9.7 meV per spin above this order in r²SCAN, which is far less than parallel spins do in the model. So its spins don't follow the model, and none of these values can be relied on.", "In this calculation it is a metal.", "All of one atom's couplings add up to: V1 +76.8, V2 +115 meV. In such a sum each counts as positive where it favours this order. The model fades them out between 12 and 24 Å, and each sum is of the faded ones, though the chief couplings are given whole. Couplings that aren't listed change these sums markedly. Pairs that the crystal's symmetry relates have different couplings in this order, which no Heisenberg model on a rigid lattice would give. One cause may be that the order strains the cell, so that the pairs' lengths differ from those listed by up to 0.02 Å. The couplings are therefore averaged, and then add up to: V1 +61.6, V2 +100 meV. In the model, parallel spins lie 91 meV per spin above this order, with the structure held.", "Cooled in UppASD, the model ends in another collinear order, 14 meV per spin below this order. That gain is 25.1% of the cooled state's energy. In that state the V1–V2 pairs at 2.53 Å that are parallel in this order have a mean cosine of −1.00, and the V1–V2 pairs at 4.39 Å that are parallel in this order have a mean cosine of −1.00. That is for the averaged couplings. With those that were calculated, a small turn lowers this order's energy markedly, so a canted state or another order may lie lower.", "In a classical Monte Carlo (UppASD) the cooled state orders at 295 K, against 433 K in mean field. Since that state isn't the collinear order that was calculated, neither of its temperatures is given as a value. Couplings from small turns may not hold so far from the calculated order, so they suggest only that turning some spins would lower it. Moments this small change their size as they turn, which the model leaves out, so the temperatures may be wrong by a factor of two or more.", "The response is on a k-mesh of 648 points, with a smearing of 0.1 eV.", "A metal's distant couplings converge slowly. In our test on 142 metals of up to 16 atoms, by the force theorem, a k-mesh 1.5 times as fine, with the couplings faded out by 36 Å, changed the mean-field temperature by a median 1%. It changed those stiffnesses and magnon speeds that we would give as values by a median 3%, and one in ten by over 14%, and it reversed the order's stability against small turns in 9 of the metals.", "The remaining notes are on the crystal's structure and ground state.", "Whether the kind of order is decided isn't given, since it didn't pass our checks.", "The energy above the hull isn't given, since it didn't pass our checks.", "DFT often gives a metal weak moments that the real one lacks, so this one's may not be real.", "In its magnetic order, a distortion shifts atoms by up to 0.01 Å, which is averaged out in the structure that is given."]}, "run_times": {"this_property": ["r²SCAN single point (12 atoms, 108 k-points, spin-polarised, light settings): 21 s on 4 vCPUs (Intel Xeon).", "r²SCAN single point with exchange couplings (12 atoms, 648 k-points, spin-polarised): 31 min on 16 vCPUs (Intel Xeon).", "UppASD, classical Heisenberg Monte Carlo temperature scan with the model's ground state (8 spins and 10,944 couplings per cell, supercells of some thousands of spins): 22 min on 4 vCPUs (AMD EPYC).", "Together these used 9.8 vCPU-hours."]}}